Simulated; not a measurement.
{"formula": "Ba3SnO5", "space_group": "I4/mcm", "property": "band gap", "method": {"name": "HSE06, without phonons or spin–orbit coupling, but for the values that name the coupling", "program": "dft", "known_error": "In our tests on 31 oxides and halides of Zn, Cd, Ga, In, Ge, Sn or Sb, HSE06's gap was nearly always narrower than the measured one, by 0.55 eV on average."}, "notes": ["The change that spin–orbit coupling makes to the gap is from HSE06 made self-consistent with it."], "structure": {"cell": {"a": 7.317, "c": 12.409}, "sites": [["Ba", "4a", 0, 0, 0.25], ["Ba", "8h", 0.1812, 0.6812, 0], ["Sn", "4b", 0, 0.5, 0.25], ["O", "4c", 0, 0, 0], ["O", "16l", 0.1474, 0.6474, 0.3481]], "relaxed_in": "r²SCAN", "starting_structure": "a calculated one from the Alexandria database"}, "values": {"band_gap_eV": 2.9, "gap_type": "direct", "valence_top_at": "Γ", "conduction_bottom_at": "Γ", "least_direct_gap_eV": 2.9, "band_gap_with_spin_orbit_eV": 2.88, "least_direct_gap_with_spin_orbit_eV": 2.88}, "ground_state": {"method": "r²SCAN", "program": "dft", "energy_above_hull_meV_per_atom": 111, "band_gap_eV": 1.95, "band_gap_with_spin_orbit_eV": 1.94, "magnetic_order": "none"}, "run_times": {"this_property": ["HSE06 single point with band energies (18 atoms, 32 k-points, bands at 1 k-point): 22 s on 16 vCPUs (AMD EPYC).", "HSE06 single point (18 atoms, 16 k-points): 12 s on 16 vCPUs (AMD EPYC).", "HSE06+SOC single point (18 atoms, 16 k-points): 72 s on 16 vCPUs (AMD EPYC).", "Together these used 28 vCPU-minutes."]}}